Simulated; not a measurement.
{"formula": "CaMg5Bi4", "space_group": "P-3m1", "property": "orbital make-up of the electronic states", "method": {"name": "r²SCAN+rVV10, with Löwdin's projections of the states", "program": "our DFT code", "known_error": "In our tests on 61 crystals, our DFT code and VASP agreed within 0.05 eV on a centre and 1 point on a share nine times in ten, but another choice of orbitals often changes a share by 10 to 60% of itself, and typically moves a centre by 0.1 eV, or by 0.3 for an early metal's d and 0.7 for a metal's p."}, "notes": ["Our DFT code projects the states on free atoms' orbitals, made orthogonal by Löwdin's method, and our own script averages over energy, so counts and shares are approximate.", "A shell's centre is the mean energy of the middle 80% of its filled states, over all its element's atoms, and its marks are the means around their 10% and 90% points. Its count includes its share of the bonds, so a formally empty shell has one too.", "Energies are from the valence-band top, and states are counted down to −17 eV. A shell may have gaps between its marks, so its centre is a mean and needn't be a level. Weight in a distant band can pull a mark far out, and the centre too.", "The shares of the highest filled and the lowest empty state are means over any states that are degenerate with them. Those within 0.3 eV can differ, since a flatter band nearby can outweigh that state.", "The empty d shell of Ca is projected on for the shares, and not for the counts.", "The d shell of Ca is wide enough to take in part of the neighbours' states, so its weight in the filled states can be too high.", "These states are calculated without spin–orbit coupling, which would split Bi 6p, and could mix or swap the make-up of the band edges.", "The remaining notes are on the crystal's structure and ground state.", "Without spin–orbit coupling, the gap in r²SCAN+rVV10 of a compound of Pb, Bi or Po can be far wider than the real one, as it is in PbTe and Bi₂Te₃.", "With spin–orbit coupling a gap in r²SCAN+rVV10 is usually too narrow, so it needn't be nearer the real one than the gap without."], "caution": "Some of these results are doubtful; see the notes after them.", "structure": {"cell": {"a": 4.69, "c": 15.036}, "sites": [["Ca", "1a", 0, 0, 0], ["Mg", "1b", 0, 0, 0.5], ["Mg", "2d", "1/3", "2/3", 0.1919], ["Mg", "2d", "1/3", "2/3", 0.6795], ["Bi", "2d", "1/3", "2/3", 0.3911], ["Bi", "2d", "1/3", "2/3", 0.8766]], "relaxed_in": "r²SCAN+rVV10", "starting_structure": "a calculated one, made by putting other elements into a structure from the Materials Project or the Crystallography Open Database and relaxing it with the learned potential PET-OMat"}, "values": {"filled_shells": {"Bi 6s": {"electrons_per_atom": 1.8, "centre_eV": -10.88, "lower_mark_eV": -11.3, "upper_mark_eV": -8.9}, "Bi 6p": {"electrons_per_atom": 4.9, "centre_eV": -2.32, "lower_mark_eV": -4.2, "upper_mark_eV": -0.9}}, "shares_within_0.3_eV_of_the_valence_band_top_percent": {"Bi 6p": 94, "Ca 3d": 2, "Bi 6s": 1, "the rest": 4}, "shares_within_0.3_eV_of_the_conduction_band_bottom_percent": {"Bi 6p": 11, "Ca 3d": 6, "Bi 6s": 4, "the rest": 79}, "shares_of_the_highest_filled_state_percent": {"Bi 6p": 95, "Bi 6s": 1, "the rest": 3}, "shares_of_the_lowest_empty_state_percent": {"Bi 6p": 8, "Ca 3d": 6, "Bi 6s": 4, "the rest": 83}}, "ground_state": {"method": "r²SCAN+rVV10", "program": "our DFT code", "energy_above_hull_meV_per_atom": 1, "magnetic_order": "none"}, "notes_on_the_results": {"notes": ["The rest of the states lies in shells that aren't named, such as most elements' outer s, or in no orbital, as between the atoms. At the conduction-band bottom it is so large that the named shells are a poor description. Most metals' empty p shells aren't projected on, so their neighbours' counts and shares take in part of that weight."]}, "run_times": {"this_property": ["Our DFT code, r²SCAN+rVV10 single point with density of states, 2 runs (10 atoms, 147 k-points, 784-point k-mesh for the density of states): 10 to 16 s each on 16 vCPUs (AMD EPYC).", "Of these, the runs added for the analysis of the shells (methods run: r²SCAN+rVV10) used 4.3 vCPU-minutes.", "Of these, the runs added for the analysis of the band edges (methods run: r²SCAN+rVV10) used 2.7 vCPU-minutes.", "A calculation may also rest on runs that weren't added for it."]}}